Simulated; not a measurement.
{"film": "amorphous In–Zn oxide (In:Zn = 1:3)", "defect": "an oxygen vacancy", "method": "Plane-wave PAW DFT in VASP 6.6.1, with the potentials In_d, Ga_d_GW, Zn, O and H, at 450 eV, in a periodic amorphous cell of about 72 metal atoms, made self-consistent at the one k-point (¼, ¼, ¼). Each run begins with a rough one in PBEsol, which in a charged cell gives a BRMIX warning, as it starts from neutral atoms. Every run is a single point at a structure that r²SCAN relaxed in our DFT code, in a cell that a learned potential had quenched. A defect's structure is a minimum from a search about one site. It needn't be the lowest there, nor its charge the stable one. The cell has one defect for about 100 O, and a uniform background cancels any charge. Its O are matched to the perfect film's by the least movement, which also names any vacant site, and a distance from the defect is from the nearest of that site and its H. The O K edge is the absorption of X-rays by one O's 1s electron, in the dipole approximation, as the mean of three polarisations. The cell is made self-consistent, without spin, with a whole 1s electron or half of one taken from that O and from the cell, in the meta-GGA r²SCAN or LAK. With that density held, the empty levels are found at four special k-points. A line's energy is its level, plus the cost in total energy of the whole hole in the same functional, plus one constant for each method, which puts crystalline ZnO's highest peak at 537.6 eV, the median of seven published spectra, which span 1.1 eV. Lines are Gaussians, 1 eV wide at half height, and there are no vibrations or excitations of a second electron. Everything is for 528 to 548 eV. The edge is where the cross-section first reaches 0.25 Mb, the mean energy is weighted by it, and a peak is a maximum that stands out by 3% of the highest. An initial-state shift is the depth of r²SCAN's 1s level with no hole, less the mean in the perfect cell. For that, the levels of the half of the atoms that lie furthest from the defect are aligned with the perfect cell's. The O is the hydroxyl's, or at a vacancy the one within 4 Å whose level the vacancy changes most, up or down. It's compared with the O at the same site of the perfect film. A film's spectrum would be the mean over all its O. The initial-state shifts aren't corrected for the charged defect's periodic images or background. In, Ga and Zn count as bonded to O within 2.65, 2.35 and 2.5 Å, and to H within 2.45, 2.2 and 2.25, and H to O within 1.3.", "film's_making": "The film is modelled by 7 cubic, periodic and stoichiometric cells of 153 atoms, with no surface and no hydrogen of their own. A learned potential cooled each from a melt, at 30 K/ps from 1,900 to 700 K, at no pressure. Most compositions were cooled more slowly, but those like this one then tend to crystallise. 3 more of this film's cells were dropped for beginning to crystallise. r²SCAN relaxed the cells to zero pressure, though a cube keeps a shear stress of about 1 GPa, and aged them: it put a vacancy (neutral, and +2) or a proton at each O, or a hydride beside each metal atom, relaxed, undid that and relaxed again, and kept any form that was over 0.04 eV lower with no O–O or metal–metal bond. A wider search can still find lower ones. A sputtered or ALD film isn't made so, and its structure may differ.", "known_errors": "At three sites in r²SCAN with a whole hole, a 3×3×3 mesh in place of the four k-points changed the cross-section by 1% on average, and moved the edge and peaks by at most 0.1 eV, though a faint peak can come or go. No larger cell was tried, and no second code has repeated a spectrum.", "lab_check": "Six measured peaks of crystalline β-Ga₂O₃, In₂O₃ and Mg(OH)₂ were compared with our nearest ones. On the scale that we had fixed beforehand, from the highest peaks of ZnO and MgO, r²SCAN's with a whole hole were 1.0 eV off on average, or 30% of the peaks' spacing, which misses our bar of 15%. That matched different peaks of MgO, so after seeing the spectra we set the scale here on ZnO alone. On it the miss is 0.5 eV (15%) with a whole hole in either functional, which is no fresh test. Half a hole does as well on the oxides, but gives no separate first peak in the hydroxide. The heights weren't checked, and we found no measured spectrum of a film like these or of a defect.", "series": "O K edges: oxygen vacancies in amorphous In–Zn oxide (In:Zn = 1:3)", "cell": {"name": "cell 5, site 112, from a later search", "atoms_with_no_defect": "In18 Zn54 O81", "side_Å": 12.4, "film's_density_g/cm³": 6.03}, "charge": "+2", "metals_about_the_vacant_site_in_the_perfect_film": "Zn4", "atoms_within_4_Å_of_the_defect_or_described_below,_by_their_numbers_in_this_cell,_xyz_in_Å": "the vacant site: 0.00 0.00 0.00; Zn 41: 1.55 0.23 1.16; Zn 22: -0.63 1.92 0.38; O 105: 1.25 1.77 0.06; O 120: 0.96 -1.60 1.13; O 127: -1.71 1.20 -1.20; Zn 21: -0.42 0.45 -2.37; Zn 30: 1.11 -2.61 -0.65; Zn 20: -0.65 -2.51 1.39; O 116: -1.35 1.58 2.24; O 93: 2.47 -1.45 -1.42; Zn 34: 2.21 1.83 -1.67; O 131: -1.10 -3.15 -0.46; O 86: 1.32 0.72 -3.02; O 99: -1.19 -1.23 -2.93; O 94: 1.54 0.31 3.14; Zn 54: -2.38 -2.23 -1.61; In 5: -2.80 0.08 2.42; O 78: -2.21 -1.86 2.35; Zn 27: -3.62 0.68 -0.77; O 79: 3.59 0.18 1.33; O 112: -1.73 3.53 0.19; Zn 68: 1.79 -1.83 3.00", "about_this_form": ["The perfect film here is a lower form of the cell, to which the search for this defect led."], "O": "atom 127", "is": "the most changed O within 4 Å", "neighbours_(and_how_many_O_each_metal_has)": "Zn at 1.90 Å (3 O), Zn at 2.01 Å (4 O), Zn at 2.02 Å (4 O), Zn at 2.04 Å (4 O)", "from_the_defect_Å": 2.41, "in_the_perfect_film": "Zn at 1.92 Å (4 O), Zn at 1.94 Å (4 O), Zn at 1.96 Å (4 O), Zn at 2.25 Å (5 O)", "moved_from_there_Å": 0.25, "initial-state_shift_in_r²SCAN_eV": 0.33, "of_which_the_change_from_the_perfect_film_eV": 0.81, "absorption_in_the_perfect_film": {"cross-section_in_Mb_at_every_0.5_eV_from_528_eV": {"r²SCAN, whole hole": "0.00 0.00 0.00 0.00 0.01 0.03 0.09 0.16 0.28 0.42 0.58 0.77 0.97 1.05 1.03 0.93 0.81 0.74 0.74 0.71 0.66 0.60 0.52 0.47 0.46 0.48 0.50 0.54 0.57 0.50 0.42 0.39 0.37 0.35 0.36 0.37 0.40 0.43 0.45 0.44 0.42", "r²SCAN, half a hole": "0.00 0.00 0.00 0.01 0.04 0.09 0.14 0.21 0.30 0.40 0.53 0.70 0.89 1.03 1.08 1.04 0.96 0.95 0.92 0.90 0.86 0.74 0.63 0.57 0.57 0.59 0.64 0.70 0.66 0.58 0.52 0.48 0.45 0.44 0.43 0.44 0.47 0.50 0.51 0.50 0.46", "LAK, whole hole": "0.00 0.00 0.00 0.00 0.01 0.04 0.10 0.18 0.30 0.45 0.61 0.80 0.97 1.01 0.98 0.89 0.78 0.71 0.71 0.68 0.63 0.57 0.50 0.45 0.44 0.45 0.47 0.51 0.54 0.48 0.41 0.37 0.36 0.34 0.35 0.37 0.40 0.43 0.44 0.43 0.41"}, "peaks_in_eV_(and_Mb)": {"r²SCAN, whole hole": "534.6 (1.05), 541.9 (0.57)", "r²SCAN, half a hole": "535.0 (1.08), 541.6 (0.70), 546.8 (0.52)", "LAK, whole hole": "534.4 (1.01), 541.9 (0.54), 546.9 (0.44)"}, "edge_eV": {"r²SCAN, whole hole": 531.9, "r²SCAN, half a hole": 531.72, "LAK, whole hole": 531.8}, "mean_energy_eV": {"r²SCAN, whole hole": 538.73, "r²SCAN, half a hole": 538.93, "LAK, whole hole": 538.67}}, "absorption_with_the_defect": {"cross-section_in_Mb_at_every_0.5_eV_from_528_eV": {"r²SCAN, whole hole": "0.00 0.00 0.00 0.00 0.00 0.01 0.04 0.12 0.26 0.47 0.68 0.85 1.00 1.06 1.05 0.98 0.92 0.84 0.77 0.73 0.63 0.49 0.44 0.49 0.50 0.44 0.39 0.41 0.47 0.52 0.51 0.47 0.46 0.42 0.38 0.38 0.38 0.39 0.40 0.38 0.37", "r²SCAN, half a hole": "0.00 0.00 0.00 0.00 0.01 0.03 0.09 0.18 0.31 0.45 0.59 0.74 0.91 1.07 1.12 1.13 1.08 1.05 1.05 0.96 0.76 0.63 0.63 0.65 0.59 0.49 0.47 0.54 0.60 0.60 0.59 0.59 0.54 0.48 0.46 0.45 0.46 0.49 0.46 0.42 0.43", "LAK, whole hole": "0.00 0.00 0.00 0.00 0.00 0.01 0.05 0.16 0.32 0.54 0.72 0.87 0.97 0.99 0.97 0.91 0.88 0.81 0.74 0.69 0.59 0.46 0.42 0.47 0.48 0.43 0.36 0.38 0.45 0.50 0.49 0.45 0.44 0.41 0.37 0.38 0.39 0.39 0.41 0.38 0.36"}, "peaks_in_eV_(and_Mb)": {"r²SCAN, whole hole": "534.7 (1.06), 539.8 (0.51), 542.6 (0.53)", "r²SCAN, half a hole": "535.4 (1.13), 539.4 (0.65), 542.2 (0.61), 546.5 (0.49)", "LAK, whole hole": "534.6 (0.99), 539.8 (0.49), 542.7 (0.51), 547.0 (0.41)"}, "edge_eV": {"r²SCAN, whole hole": 531.96, "r²SCAN, half a hole": 531.8, "LAK, whole hole": 531.8}, "mean_energy_eV": {"r²SCAN, whole hole": 538.64, "r²SCAN, half a hole": 538.85, "LAK, whole hole": 538.58}}, "change_from_the_perfect_film_eV": {"edge": {"r²SCAN, whole hole": 0.06, "r²SCAN, half a hole": 0.07, "LAK, whole hole": 0.0}, "mean energy": {"r²SCAN, whole hole": -0.09, "r²SCAN, half a hole": -0.07, "LAK, whole hole": -0.09}}, "run_times": ["r²SCAN ground state, with core levels and field gradients, in VASP, 2 runs (152 to 153 atoms): 422 to 463 s each on 16 vCPUs (AMD EPYC).", "r²SCAN single point with a core hole, and its absorption at that density, in VASP, 2 runs (152 to 153 atoms): 1,268 to 1,396 s each on 16 vCPUs (AMD EPYC, Intel Xeon).", "r²SCAN single point with half a core hole, and its absorption at that density, in VASP, 2 runs (152 to 153 atoms): 1,653 to 1,687 s each on 16 vCPUs (AMD EPYC).", "LAK single point with a core hole, and its absorption at that density, in VASP, 2 runs (152 to 153 atoms): 1,786 to 2,025 s each on 16 vCPUs (AMD EPYC).", "LAK ground state, with core levels and field gradients, in VASP, 2 runs (152 to 153 atoms): 490 to 580 s each on 16 vCPUs (AMD EPYC, Intel Xeon)."]}